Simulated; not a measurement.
{"formula": "Pd6CuIn3", "space_group": "P2_1/m", "property": "Bader charges", "method": {"name": "r²SCAN, with Bader's analysis of the density", "program": "our DFT code", "known_error": "In our tests on over 100 crystals, our DFT code's and VASP's mean charges of an element differed by 0.01 e in the median, and by about 0.3 e at most, in perchlorates, where our DFT code's match a calculation with all the electrons."}, "notes": ["Sites are numbered by element in the order of the structure's list, and are given only where an element's atoms differ by 0.05 e or more.", "A Bader charge is not an oxidation state: in a salt it's usually smaller, and in an alloy it also counts how the atoms share the space.", "Our own script averages the atoms' charges, and gives any maximum of the density on a bond between two like atoms of a non-metal or metalloid to those atoms.", "Electrons between the atoms, as in an electride, count as an atom's unless the density has a maximum there."], "structure": {"cell": {"a": 7.504, "b": 4.628, "c": 9.955, "beta": 112.08}, "sites": [["Pd", "2e", 0.0153, 0.25, 0.1775], ["Pd", "2e", 0.0146, 0.25, 0.6795], ["Pd", "2e", 0.237, 0.25, 0.483], ["Pd", "2e", 0.4326, 0.25, 0.2959], ["Pd", "2e", 0.6098, 0.25, 0.0773], ["Pd", "2e", 0.8046, 0.25, 0.8634], ["Cu", "2e", 0.6214, 0.25, 0.5776], ["In", "2e", 0.2029, 0.25, 0.9873], ["In", "2e", 0.4257, 0.25, 0.7768], ["In", "2e", 0.8376, 0.25, 0.3865]], "relaxed_in": "r²SCAN", "starting_structure": "a calculated one from the Alexandria database"}, "values": {"mean_charges_e": {"Pd": -0.39, "Cu": 0.18, "In": 0.73}, "charges_of_unlike_sites_e": {"Pd1": -0.3, "Pd2": -0.42, "Pd3": -0.39, "Pd4": -0.38, "Pd5": -0.49, "Pd6": -0.37, "In1": 0.77, "In2": 0.69, "In3": 0.72}, "mean_basin_volumes_Å3": {"Pd": 17.1, "Cu": 12.2, "In": 15.2}}, "ground_state": {"method": "r²SCAN", "program": "our DFT code", "energy_above_hull_meV_per_atom": 58, "magnetic_order": "none"}, "run_times": {"this_property": ["Our DFT code, r²SCAN single point with Bader charges (20 atoms, 288 k-points): 30 s on 16 vCPUs (AMD EPYC)."]}}